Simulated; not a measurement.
{"formula": "GaV4S8", "space_group": "F-43m", "property": "a calculation that gave no result", "of": "relaxed structure and ground state", "method": {"name": "r²SCAN", "program": "ABINIT 10.8.3", "in_general": "The crystal is relaxed with density functional theory in ABINIT, a plane-wave PAW code, using r²SCAN, a meta-GGA functional, with spin. DFT starts from a learned potential's guess (PET-MAD or PET-OMat) where that lies near the starting structure, and from the starting structure too where the guess goes far. A few collinear magnetic orders are tried wherever a moment survives, and the relaxation keeps the starting symmetry unless such an order lowers it. All this is at 0 K, for perfectly ordered crystals, without zero-point energy, spin–orbit coupling, a Hubbard U or long-range dispersion forces. ABINIT's PAW files are the JTH set, which was made with PBE."}, "notes": ["Its times may leave out other runs that it had begun."], "structure": {"relaxed_in": null, "starting_structure": "a measured one from the Crystallography Open Database", "before_relaxation": {"space_group": "F-43m", "cell": {"a": 9.661}, "sites": [["Ga", "4a", 0, 0, 0], ["V", "16e", 0.394, 0.394, 0.394], ["S", "16e", 0.1358, 0.1358, 0.1358], ["S", "16e", 0.6293, 0.6293, 0.6293]]}}, "notes_on_the_results": {"notes": ["It was stopped before it finished."]}, "run_times": {"this_calculation": ["ABINIT, r²SCAN single point, 11 runs: from 95 s (13 atoms, 5×5×5 k-mesh, light settings) to 5.5 h (26 atoms, 64 k-points, spin-polarised, light settings) on 16 vCPUs, summing to 8.8 h.", "The learned potential PET-OMat, finite-difference Hessian to precondition DFT's relaxation, 3 runs: from 11 s (26 atoms) to 14 s (13 atoms) on 4 vCPUs (AMD EPYC), summing to 36 s.", "ABINIT, r²SCAN relaxation (13 atoms, 5×5×5 k-mesh, spin-polarised, 4 steps): 18 min on 16 vCPUs (AMD EPYC).", "ABINIT, r²SCAN relaxation, unfinished, 2 runs (26 atoms, spin-polarised): 8.0 h (49 k-points) and 8.0 h (75 k-points) on 16 vCPUs.", "ABINIT, r²SCAN single point, unfinished (26 atoms, 108 k-points, spin-polarised): 8.0 h on 16 vCPUs (AMD EPYC).", "Together these used 529 vCPU-hours."]}}